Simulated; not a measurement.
{"formula": "Mg2GaVN4", "space_group": "Pmn2_1", "property": "surface energy and band edges", "of": {"face": "(0 1 0)", "termination": "Mg2N2, with GaVN at 0.94 Å beneath it as cut"}, "method": {"name": "r²SCAN on a slab, with HSE06 for the band edges that are marked so", "program": "dft", "known_error": "In our tests on ten faces, ionisation energies were on average 0.4 eV off in HSE06 and 0.8 in r²SCAN, and up to 1.1 and 1.7 too low (MgO), and seven faces' affinities 0.3 and 0.4 eV off on average, and up to 0.9 and 1.2; the surface energy is untested."}, "notes": ["The band edges are the crystal's own, and leave out the face's states in the gap.", "The cut breaks 12.1 Mg–N (2.08 Å) bonds per nm², for the two new faces together.", "The slab is bare and stoichiometric. A learned potential (PET-OMat) chose its cut and starting positions, from which r²SCAN relaxed it, with its middle held. A reconstruction may have been missed.", "The remaining notes are on the crystal's structure and ground state.", "The gap in r²SCAN is typically 20 to 30% too narrow, by our tests."], "values": {"surface_energy_J_per_m2": 1.36, "ionisation_energy_eV": 4.86, "electron_affinity_eV": 2.16, "ionisation_energy_hse06_eV": 5.34, "electron_affinity_hse06_eV": 1.72, "gap_at_face_eV": 2.49, "filled_surface_states_above_valence_top_eV": 0.2, "tensile_surface_stress_averaged_over_directions_N_per_m": -0.7, "outer_atoms_move_out_from_slab_middle_A": {"N": -0.03, "Mg": -0.22}}, "structure": {"cell": {"a": 6.43, "b": 5.715, "c": 5.151}, "sites": [["Mg", "4b", 0.2495, 0.1711, 0], ["Ga", "2a", 0, 0.3408, 0.4946], ["V", "2a", 0, 0.6642, 0.9921], ["N", "2a", 0, 0.3711, 0.1166], ["N", "2a", 0, 0.6503, 0.6464], ["N", "4b", 0.2395, 0.8167, 0.0913]], "relaxed_in": "r²SCAN", "starting_structure": "a calculated one from the Alexandria database", "slab": {"atoms": 48, "thickness_A": 17.1, "surface_cell": {"a": 5.15, "b": 6.43, "gamma": 90.0}}}, "ground_state": {"method": "r²SCAN", "program": "dft", "energy_above_hull_meV_per_atom": 31, "magnetic_order": "none"}, "run_times": {"this_property": ["The learned potential PET-OMat, first guess at the structure, which DFT may not use (16 atoms): 9 s on 4 vCPUs (AMD EPYC).", "The learned potential PET-OMat, screening and relaxations of candidate slabs, 3 runs (at most 128 atoms): from 1.7 min (1 face) to 6.9 min (13 faces) on 16 vCPUs, summing to 12 min.", "r²SCAN relaxation in a fixed cell, 6 runs (cell with vacuum): from 22 s (32 atoms, 12 k-points, 5 steps) to 78 s (96 atoms, 6 k-points, 6 steps) on 16 vCPUs (Intel Xeon), summing to 5.0 min.", "r²SCAN single point, 7 runs: from 17 s (16 atoms, 80 k-points) to 40 s (32 atoms, 16 k-points, cell with vacuum) on 4 vCPUs (Intel Xeon), summing to 2.9 min.", "r²SCAN single point, 9 runs: from 19 s (48 atoms, 12 k-points, cell with vacuum) to 4.0 min (48 atoms, 110 k-points, cell with vacuum) on 16 vCPUs (Intel Xeon), summing to 10 min.", "r²SCAN single point with band energies, 3 runs (bands at 22 k-points, cell with vacuum): from 74 s (48 atoms, 16 k-points) to 2.7 min (80 atoms, 12 k-points) on 16 vCPUs (Intel Xeon), summing to 6.5 min.", "r²SCAN single point with band energies, 2 runs (16 atoms, bands at 1 k-point): 13 s (36 k-points) and 15 s (54 k-points) on 4 vCPUs (Intel Xeon).", "HSE06 single point with band energies (16 atoms, 54 k-points, bands at 6 k-points): 32 s on 16 vCPUs (Intel Xeon).", "HSE06 single point, 3 runs (6 k-points, cell with vacuum): from 45 s (32 atoms) to 1.9 min (64 atoms) on 16 vCPUs, summing to 4.6 min.", "Together these used 11 vCPU-hours.", "These runs were for 4 cuts of its faces together."]}}